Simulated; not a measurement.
{"property": "binding of a point defect to a dislocation", "host": "Si", "host_structure": "diamond-cubic", "dislocation": "Frank partial of vacancy type", "burgers_vector": "1/3⟨111⟩, 3.14 Å long", "line": "⟨110⟩", "fault_plane": "{111}", "form": "5/7 ring, with every atom fourfold (rings as seen along the line), which in r²SCAN lies 0.07 eV/Å above the lowest form found", "defect": "Cu in place of Si", "series": ["Substitutes for Si, and its vacancy, at the Frank partial of vacancy type in Si, by defect", "Cu in place of Si at the dislocations of Si, by dislocation", "Substitutional Cu at the Frank partial of vacancy type in diamond-cubic elements, by host"], "definition": "The defect's energy in the perfect crystal less that at its best place found at the core, each over the same cell without it, so that a positive value means attraction. The defect is defined by the atoms added and removed, and may take any shape. The main value has the Fermi level at the middle of each method's own gap, and on each side the charge that HSE06 makes stable there, among those found. The cores' own bands keep their filling.", "cell": "A periodic cell of 616 atoms, 15.4 Å long along the line, has two straight dislocations of opposite sign, joined by a ribbon of intrinsic stacking fault. Each lies 16 Å from the nearest other, and the cell was strained to cancel its mean stress, except along the line. One dislocation takes the defect.", "method": "Plane-wave PAW DFT in our DFT code, at 0 K, with no vibrations or spin–orbit coupling. Every run has a cutoff of 330 eV (the middle of its fade, and below the program's default for many elements) and Gaussian smearing of 0.01 eV. r²SCAN relaxed the structures, at its own lattice. The values in HSE06 and a dielectric-dependent r²SCAN hybrid (8.5% exact exchange, which is 1/ε∞ in r²SCAN) are single points on those. Each supercell's energy follows our DFT code's search for lower electronic states, magnetic ones included. The reference is a perfect supercell of 576 atoms with the same length along the line. Forces are under 0.02 eV/Å, at the k-point (¼, ¼, ¼). Charged cells have Kumagai and Oba's correction, with r²SCAN's static permittivity (a mean of 11.7), and the two cells are aligned by the potential at the atoms farthest from the cores. A charge counts only where our own test finds its carriers bound to the defect, and not spread through the cell or along a core. A carrier that only a hybrid's own relaxation would trap is missed.", "search": "At the core the learned potential PET-MAD made 65 relaxations, from unlike sites and from random leaps. At each charge of the main search another learned potential relaxed 45 starts. DFT relaxed 15 structures: the lowest of those and some sites picked for their strain or bonding, and at other charges its own lowest and some with a bond opened. The perfect crystal was searched likewise, with 8 in DFT.", "known_errors": "This kind of calculation missed its small check against measurements. In Si, r²SCAN binds neutral O 44% and neutral B 90% more strongly than measured, and neutral Au 53% more weakly, though measurements average over sites. A weaker check of sites, mostly against images of nitride alloys, passed with 9 of 10: in eight cases in GaN, AlN and diamond (four from one experiment) r²SCAN puts the solute on the observed side of the core, as its size alone would, and in GaN it picks the dislocation that gathers more Al, but not the one that gathers more Mg. Binding energies in other hosts, and the charge levels, are unchecked. In 15 repeats, a cell with 1.8 times the atoms changed r²SCAN's binding by 0.025 eV (3%) on average, and by up to 0.08 eV (20%) for a charged dopant in GaAs. In 5, a longer line changed it by 0.016 eV (1%) on average. In 29 random cases, two searches from different seeds, one twice as wide and neither with exchanges of atoms, gave main values within 0.05 eV in 25. For a vacancy and an interstitial in SiC they differed by 0.6 and 0.7 eV (19 and 66%). In 6 cases the energy at some charge differed by over 0.1 eV, so the other charges and the levels are less sure. On 67 bindings in 14 semiconductors, r²SCAN in VASP differed by 0.024 eV (2%) on average, and at most by 0.18 eV (43%), for Cu in InP. That leaves out five in which VASP ended in another spin state, and those in which it gave no value. In 58 tests of r²SCAN, PBEsol and RPBE on small cells, these settings gave forces within 0.5% of those at 600 eV with the default cores.", "charge": {"at_the_core": -1, "in_the_perfect_crystal": -1}, "binding_energy_eV": {"r²SCAN": 2.28, "HSE06": 2.55, "dielectric-dependent r²SCAN hybrid": 2.41}, "agreement": "All find attraction. They span 0.27 eV, or 11% of their mean size.", "by_charge": {"+3": {"r²SCAN at the core": "leaves holes in a band", "r²SCAN in the perfect crystal": "leaves holes in a band"}, "+1": {"r²SCAN at the core": "5 Si at 2.32–2.50 Å, 0.0 μB", "r²SCAN in the perfect crystal": "4 Si at 2.31–2.32 Å, 0.0 μB", "binding_eV": {"r²SCAN": 1.96, "HSE06": 2.4}}, "0": {"r²SCAN at the core": "5 Si at 2.32–2.55 Å, 1.0 μB, and metastable, as freeing carriers to a band gains 0.20 eV", "r²SCAN in the perfect crystal": "4 Si at 2.30–2.31 Å, 1.0 μB"}, "−1": {"r²SCAN at the core": "4 Si at 2.35–2.39 Å, 0.0 μB", "r²SCAN in the perfect crystal": "4 Si at 2.28 Å, 0.0 μB", "binding_eV": {"r²SCAN": 2.28, "HSE06": 2.55}}, "−2": {"r²SCAN at the core": "not calculated", "r²SCAN in the perfect crystal": "4 Si at 2.26–2.27 Å, 1.0 μB"}, "−3": {"r²SCAN at the core": "not calculated", "r²SCAN in the perfect crystal": "4 Si at 2.24 Å, 0.0 μB, and metastable, as freeing carriers to a band gains 0.31 eV"}}, "charge_levels": {"about": "Transitions between the charges that count, in eV above the perfect crystal's valence edge, so with no shallow, hydrogen-like ones. HSE06 has only the charges that r²SCAN makes stable, or nearly so, in or near its gap, at the core or in the crystal. The core's are given only within the window in which the clean core stays neutral, as judged by the clean array's bands and by opening a bond to trap two carriers.", "r²SCAN": {"crystal's_gap": 0.77, "in_the_perfect_crystal": {"+1/0": 0.09, "0/−1": 0.3, "−1/−2": 0.74}, "window": [0.15, 0.54], "at_the_core": "none found", "binding_eV_with_the_Fermi_level_at_the_window's_ends": [2.13, 2.28]}, "HSE06": {"crystal's_gap": 1.15, "in_the_perfect_crystal": {"+1/0": 0.17, "0/−1": 0.45, "−1/−2": 0.97}, "window": [0.17, 0.92], "at_the_core": {"+1/−1": 0.23}, "binding_eV_with_the_Fermi_level_at_the_window's_ends": [2.4, 2.55]}}, "by_place": {"about": "r²SCAN's binding at each unlike place that it relaxed, with the charge −1 there and in the perfect crystal.", "columns": ["x from the core's middle (Å)", "y", "the clean site's volume (% over the crystal's)", "nearest atoms", "binding (eV)"], "rows": [[1.7, -1.0, 5.8, "4 Si at 2.35–2.39 Å", 2.28], [-0.1, -0.1, -3.4, "5 Si at 2.26–2.69 Å", 2.06], [-0.3, 1.0, -5.0, "5 Si at 2.27–2.64 Å", 1.48], [-2.3, 1.2, -10.0, "6 Si at 2.35–2.49 Å", 0.84], [2.6, 2.5, 9.8, "4 Si at 2.34–2.43 Å", 0.77], [-7.3, 10.7, 0.2, "4 Si at 2.27–2.29 Å", 0.14, "between the dislocations"]]}, "structures_in_r²SCAN": {"about": "Of the main states. Atoms are given in Å from the guest, with z along the line, and at the core y normal to {111}. The crystal's nearest neighbours are 2.36 Å apart. A Löwdin charge depends on its basis, and suits only a comparison of the two places.", "clean_core": {"period_ang": 3.85, "in_7.70_ang_of_line": {"rings_of_3_4_5_or_7_atoms": {"5": 4, "7": 6}, "atoms_without_their_four_usual_neighbours": {}}, "shortest_and_longest_bonds_ang": {"Si–Si": [2.26, 2.56]}, "least_and_greatest_bond_angle_deg": [85, 134]}, "at_the_core": {"ang_from_the_core's_middle": 2.0, "side": "away from the extra half-plane (stretched)", "clean_site's_Voronoi_volume_percent_over_the_crystal's": 5.8, "clean_site's_neighbours": {"Si": 4}, "electron's_potential_energy_at_the_clean_site_over_the_far_atoms'_eV": -0.27, "nearest_atoms": "4 Si at 2.35–2.39 Å", "ang_off_its_site": 0.19, "host_atoms_that_moved_over_0.3_bonds": 0, "Lowdin_charge_e": 0.71, "moment_added_to_the_cell_muB": 0.0, "charge_correction_eV": 0.06, "atoms": ["Cu 0.00 0.00 0.00", "Si 1.12 1.06 1.77", "Si -1.80 0.80 -1.31", "Si 0.68 1.14 -1.98", "Si -0.21 -2.37 0.20", "Si -2.38 1.98 0.66", "Si -1.94 0.77 2.71", "Si 3.01 0.24 -1.80", "Si 0.10 0.01 3.64", "Si 0.95 -3.19 -1.72", "Si 3.31 0.26 2.01", "Si -3.49 -0.90 -1.51", "Si 1.00 -3.23 2.03", "Si -0.01 0.04 -4.06", "Si 0.88 3.63 -1.77", "Si 3.14 -2.20 -1.77"]}, "in_the_perfect_crystal": {"nearest_atoms": "4 Si at 2.28 Å", "ang_off_its_site": 0.01, "host_atoms_that_moved_over_0.3_bonds": 0, "Lowdin_charge_e": 0.78, "moment_added_to_the_cell_muB": 0.0, "charge_correction_eV": 0.07, "atoms": ["Cu 0.00 0.00 0.00", "Si -0.09 2.28 -0.15", "Si 1.20 -0.68 -1.82", "Si 1.04 -0.90 1.82", "Si -2.18 -0.68 0.14", "Si 1.13 -3.05 -1.88", "Si 3.26 -0.05 1.88", "Si -2.20 -3.05 0.05", "Si 2.15 3.09 -0.05", "Si -1.11 3.09 1.84", "Si -3.29 0.02 -1.84", "Si 0.00 -0.05 3.78", "Si 0.04 0.02 -3.78", "Si 1.13 -3.21 1.98", "Si 3.40 0.00 -1.97", "Si -3.41 0.00 1.98", "Si -1.14 3.21 -1.98"]}}, "run_times": ["r²SCAN relaxation of the host alone in the dipole's cell, with a search for lower electronic states, in our DFT code (616 atoms): 462 s on 32 vCPUs (AMD EPYC).", "a search of a defect's sites and shapes, with the learned potential PET-MAD, 2 runs (576 to 616 atoms): 173 to 465 s each on 16 vCPUs (Intel Xeon).", "r²SCAN relaxation of the defect in the dipole's cell, with a search for lower electronic states, in our DFT code, 15 runs (616 atoms): 42 to 69 s each on one H100.", "relaxations with a learned potential, and not DFT, 10 runs (576 to 616 atoms): 3 to 14 s each on one shared H100.", "r²SCAN relaxation of the host after the guest has left, in the dipole's cell, with a search for lower electronic states, in our DFT code, 3 runs (616 atoms): 31 to 55 s each on one H100.", "HSE06 single point of the defect in the dipole's cell, with a search for lower electronic states, in our DFT code, 2 runs (616 atoms): 68 to 70 s each on one H100.", "HSE06 single point of the host alone in the dipole's cell, with a search for lower electronic states, in our DFT code (616 atoms): 51 s on one H200.", "r²SCAN relaxation of carriers that the clean core traps, in the dipole's cell, with a search for lower electronic states, in our DFT code, 2 runs (616 atoms): 401 to 707 s each on 32 vCPUs (AMD EPYC).", "dielectric-dependent r²SCAN hybrid single point of the defect in the dipole's cell, with a search for lower electronic states, in our DFT code (616 atoms): 79 s on one H100.", "dielectric-dependent r²SCAN hybrid single point of the host alone in the dipole's cell, with a search for lower electronic states, in our DFT code (616 atoms): 67 s on one H200.", "r²SCAN relaxation of the host alone in the perfect supercell, with a search for lower electronic states, in our DFT code (576 atoms): 321 s on 32 vCPUs (AMD EPYC).", "r²SCAN relaxation of the defect in the perfect supercell, with a search for lower electronic states, in our DFT code, 8 runs (576 atoms): 46 to 87 s each on one H100.", "HSE06 single point of the defect in the perfect supercell, with a search for lower electronic states, in our DFT code, 5 runs (576 atoms): 63 to 137 s each on one H100.", "HSE06 single point of the host alone in the perfect supercell, with a search for lower electronic states, in our DFT code (576 atoms): 47 s on one H100.", "dielectric-dependent r²SCAN hybrid single point of the defect in the perfect supercell, with a search for lower electronic states, in our DFT code (576 atoms): 117 s on one H100.", "dielectric-dependent r²SCAN hybrid single point of the host alone in the perfect supercell, with a search for lower electronic states, in our DFT code (576 atoms): 56 s on one H200."]}